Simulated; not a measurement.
{"reaction": "[Ba(H₂O)₉]²⁺ + NH₃ ⇌ [Ba(NH₃)(H₂O)₈]²⁺ + H₂O", "what": "Binding of NH₃, to give Ba(II) with 1 × ammonia, at a net charge of +2", "ligand": {"name": "ammonia", "as_a_neutral_molecule": "NH₃", "SMILES_without_its_movable_protons,_and_with_its_donors_numbered": "[NH3:1]"}, "about": "An equilibrium in water at 25 °C and infinite dilution, of the sort that decides what wet etches, cleans and polishes dissolve and keep in solution. A complex here has one central atom, and is given in its lowest form found, with whatever number of bound waters that has. Ions and ligands are crossed to fill series, so many of these species would really precipitate, polymerise or react further, or form too slowly to be seen, and none of that is considered.", "series": ["Binding of NH₃, to give M(II) with 1 × ammonia, at a net charge of +2", "Binding of L, with a charge of 0, to give Ba(II) with 1 × L, at a net charge of +2", "Binding of NH₃, to give Ba(II) with n × ammonia, at a net charge of +2"], "method": {"solvent": "There are two models of the water, both inside a continuum. The fuller one gives each solute 12 explicit outer waters, beyond any that are bound to its centre. The other has no outer waters. The continuum has no hydrogen bonds, and hydrates small or highly charged ions too weakly, so without outer waters a reaction that neutralises charge is often too favourable by many powers of ten.", "structures": "The learned potential OrbMol-v2, with a cheap continuum and corrections from DFT, searched the number of bound waters, the donors, the protons' places, the shape and the conformation. The lowest forms were then relaxed in B3LYP-D4 by PySCF, in C-PCM water with SMD's radii, with def2-SVP on H to F, def2-TZVP on heavier atoms (less the main groups' f functions), and diffuse functions on N, chalcogens and halogens. They were ranked by their free energy in ωB97M-V, the main method, less 8 kJ/mol for each bound water, which is our estimate of its gain from outer waters. The lowest was given outer waters, as were any close second and any likely form with one or two more bound waters, which may last only among outer ones. The lowest of those was then taken, by that method and the potential's vibrations, or by DFT's own where those were in doubt. It's used in every method. The model with no outer waters uses the form from which that cluster was begun, which needn't be its own lowest. Except under its clusters, a species is described below as it is with no outer waters.", "outer_waters": "The learned potential searched about 250 arrangements of the outer waters on that form, and B3LYP-D4 relaxed the whole of the likeliest cluster in which the solute keeps its protons and ligands. Its vibrations are from one-sided differences of DFT's forces, less the potential's estimate of their anharmonic error. A solute X has the chemical potential of X(H₂O)₁₂, less that of (H₂O)₁₂ at a twelfth of the liquid's concentration. One minimum so stands for the liquid's many arrangements. Bound waters may come off as it relaxes, which leaves more than 12 outer ones, and those further ones are subtracted at water's own chemical potential. The solute's conformation isn't searched again among the waters, so it may keep an inner hydrogen bond that they would really open. A free ligand, or an ion with only water's ligands, usually has the mean of two or three independent searches. Any CCSD(T) value with outer waters is ωB97M-V's, plus what CCSD(T) changes in the reaction without them, in which each proton is for this counted as H₃O⁺ less H₂O. There is none if a species has another form among the waters.", "free_energies": "All methods share the terms for nuclear motion: a rigid rotor with B3LYP-D4's unscaled harmonic vibrations, from differences of its forces, with Grimme's free-rotor entropy for modes under about 100 cm⁻¹. Small imaginary wavenumbers, which waters' nearly free turns often give, count as real. The terms include the spin's multiplicity and the symmetry number, which for a complex and its clusters is that of its donors on the nearest ideal polyhedron, halved if it's chiral and its ligand isn't. A linear complex has the whole molecule's, if that is larger. Other forms, conformers and orbital degeneracy aren't counted. Solutes are at 1 mol/L, and water is the pure liquid.", "energies": "Final energies are single points by PySCF, in the def2-TZVPD basis with density fitting, in SMD's continuum of water at 25 °C, with SMD18's radii for Br and I and at least 2 Å for each metal. Elements past Kr have def2's scalar-relativistic core potentials, and there is no other relativity, no spin–orbit coupling and no counterpoise correction. The second continuum is C-PCM, with 1.2 times the van der Waals radii (1.32 Å for H, and at least 2.4 Å for metals) and no surface tensions. The values in a vacuum are on the same structures. There most ions with two or more negative charges don't bind their last electrons, which only the basis holds in. Ba's radius in SMD is set to 2.68 Å, from Mantina and colleagues (doi:10.1021/jp8111556), in place of PySCF's default of 2.49 Å.", "water": "With outer waters, a water molecule's chemical potential is the step from (H₂O)₁₂ to (H₂O)₁₃, by the means of about 16 searches of each. Without them, it's that of one molecule in the continuum, at 55.34 mol/L.", "properties": "Charges, spins and Wiberg's bond orders are of ωB97M-V's orbitals in SMD, in intrinsic atomic orbitals that are built on the free atoms' Hartree–Fock orbitals. The frontier levels are that calculation's too, where the lowest empty one is often a diffuse state, and the dipole is about the centre of mass.", "tests": "Of 464 species that were searched again with twice the starts, 13 came out over 14 kJ/mol lower with outer waters, which is 2.5 powers of ten in a constant, and 13 as much higher. The largest fall was 25 kJ/mol. Of 925 searches of outer waters on ions that had several, 1 ended over 25 kJ/mol above their middle one, or the lower of two. Such a stray is left out, but wouldn't be noticed in a complex with a ligand, which nearly always has only one. In 189 reactions with no outer waters, ωB97M-V/def2-QZVPPD was 2.9 kJ/mol from the main method on average (4.2% of their free energies' mean size). In 189 reactions with no outer waters, ωB97M-V by Psi4 was 0.9 kJ/mol from the main method on average (1.3% of their free energies' mean size).", "runs": "The runs below include those on rival forms, whose warnings needn't apply to the forms that are used."}, "results": [{"model": "with 12 outer waters", "equation": "[Ba(H₂O)₉]²⁺ + NH₃ ⇌ [Ba(NH₃)(H₂O)₈]²⁺ + H₂O", "known_error": "Against 553 binding constants that were measured, or follow from measured constants, ωB97M-V's values with 12 outer waters were 2.5 powers of ten off on average (50% of their mean size), with a mean error of +1.8. The other methods' average misses were: PBE0-D3(BJ) 3.3, r²SCAN-D4 2.9, CCSD(T) 2.5 (on 131). Between like-charged cases that differ only in the ion or the ligand, the 2741 changes were off by 67% of their measured mean size, and 92% of the 1754 of a power of ten or more had the right sign. Within one oxidation state, the 2708 changes were off by 67% of their measured mean size, and 92% of the 1736 of a power of ten or more had the right sign. The check of ωB97M-V, whose marks were 2 powers of ten, 50% and 85%, was missed. For the 270 with a ligand that we class, like this one, as binding by one donor, the mean error was +0.3, with a standard deviation of 1.9. For the 78 with this case's charges, the mean error was +2.4, with a standard deviation of 1.8. For the 10 with this ion, the mean error was +0.8, with a standard deviation of 3.5. For the 23 with this ligand, the mean error was +1.3, with a standard deviation of 1.1.", "scatter": "Independent searches of one solute's outer waters scatter by about 6 kJ/mol, which here is a standard deviation of about 1.4 in the value.", "log₁₀ K of binding": {"ωB97M-V": 1.5, "PBE0-D3(BJ)": 2.5, "r²SCAN-D4": 1.5}, "agreement": "The 3 methods agree in sign, and span 1.0, or 67% of ωB97M-V's value. They share the structures and the model of the water, whose errors aren't in that spread."}, {"model": "with no outer waters", "equation": "[Ba(H₂O)₉]²⁺ + NH₃ ⇌ [Ba(NH₃)(H₂O)₈]²⁺ + H₂O", "known_error": "Against 553 binding constants that were measured, or follow from measured constants, ωB97M-V's values with no outer waters were 9.3 powers of ten off on average (185% of their mean size), with a mean error of +9.3. The other methods' average misses were: PBE0-D3(BJ) 10.0, r²SCAN-D4 10.1, LC-ωPBE-D3(BJ) 10.4, CCSD(T) 9.1 (on 188). Between like-charged cases that differ only in the ion or the ligand, the 2741 changes were off by 121% of their measured mean size, and 93% of the 1754 of a power of ten or more had the right sign. Within one oxidation state, the 2708 changes were off by 120% of their measured mean size, and 93% of the 1736 of a power of ten or more had the right sign. The check of ωB97M-V, whose marks were 2 powers of ten, 50% and 85%, was missed. For the 270 with a ligand that we class, like this one, as binding by one donor, the mean error was +6.9, with a standard deviation of 5.1. For the 78 with this case's charges, the mean error was +4.3, with a standard deviation of 3.5. For the 10 with this ion, the mean error was +4.3, with a standard deviation of 5.2. For the 23 with this ligand, the mean error was +3.0, with a standard deviation of 1.5.", "log₁₀ K of binding": {"ωB97M-V": -0.2, "PBE0-D3(BJ)": 0.3, "r²SCAN-D4": -0.3, "LC-ωPBE-D3(BJ)": 0.1}, "agreement": "The 4 methods differ in sign, and span 0.6. They share the structures and the model of the water, whose errors aren't in that spread.", "in_another_continuum": {"ωB97M-V in C-PCM": -0.3}}], "free_energy's_parts_kJ_per_mol": {"ωB97M-V energy in a vacuum": -12.7, "ωB97M-V SMD solvation": 3.8, "B3LYP-D4 nuclear motion, with spin and symmetry": 10.0, "total with no outer waters": 1.0, "ωB97M-V change to the model with outer waters": -9.5, "total with 12 outer waters": -8.4}, "species": [{"species": "[Ba(H₂O)₉]²⁺", "spin": "singlet", "coordination_number": 9, "shape": "tricapped trigonal prismatic", "bonds_to_the_centre": [{"donor": "H₂O", "B3LYP-D4_lengths_Å": [2.837, 2.84, 2.84, 2.843, 2.843, 2.843, 2.853, 2.855, 2.857], "ωB97M-V_bond_orders": [0.04, 0.04, 0.04, 0.04, 0.04, 0.04, 0.04, 0.04, 0.04]}], "ωB97M-V_charges_e": {"Ba": 1.83, "H₂O, on average": 0.02}, "most_positive_proton": {"on": "O", "ωB97M-V_charge_e": 0.421, "B3LYP-D4_bond_length_Å": 0.969}, "ωB97M-V_levels_eV": {"highest filled": -11.929, "lowest empty": 0.195}, "ωB97M-V_dipole_D": 3.7, "ωB97M-V_SMD_solvation_energy_kJ_per_mol": -777.5, "B3LYP-D4_zero_point_energy_kJ_per_mol": 541.3, "B3LYP-D4_symmetric_stretch_of_the_bonds_to_the_centre_cm⁻¹": 205, "symmetry_number": 6, "searched": {"relaxations by the learned potential": 132, "constitutions ranked by DFT": 6, "forms that DFT began to relax": 6}, "other_forms": [{"form": "[Ba(H₂O)₈]²⁺", "spin": "singlet", "shape": "square antiprismatic", "donors": {"H₂O": 8}, "free_energy_above_it_with_no_outer_waters_kJ_per_mol": {"ωB97M-V": -0.6, "PBE0-D3(BJ)": -3.5, "r²SCAN-D4": 1.4, "LC-ωPBE-D3(BJ)": -4.7}}, {"form": "[Ba(H₂O)₇]²⁺", "spin": "singlet", "shape": "capped trigonal prismatic", "donors": {"H₂O": 7}, "free_energy_above_it_with_no_outer_waters_kJ_per_mol": {"ωB97M-V": 2.5, "PBE0-D3(BJ)": -2.9, "r²SCAN-D4": 5.3, "LC-ωPBE-D3(BJ)": -4.9}}], "forms_compared_with_outer_waters": {"about": "Each is from its own search, and as DFT left it. Their free energies are by ωB97M-V and the learned potential's vibrations, and are unsure by about 10 kJ/mol. ", "forms": [{"form": "[Ba(H₂O)₉]²⁺", "spin": "singlet", "shape": "capped square antiprismatic", "donors": {"H₂O": 9}, "free_energy_kJ_per_mol": 0}, {"form": "[Ba(H₂O)₈]²⁺", "spin": "singlet", "shape": "square antiprismatic", "donors": {"H₂O": 8}, "free_energy_kJ_per_mol": 4}]}, "its_clusters_with_outer_waters": [{"hydrogen_bonds_given_to_the_outer_waters": 17, "hydrogen_bonds_taken_from_them": 6, "ωB97M-V_charge_on_them_e": 0.55, "B3LYP-D4_bonds_to_the_centre_Å": {"H₂O": [2.805, 2.842, 2.847, 2.872, 2.889, 2.909, 2.936, 2.967, 2.967]}, "ωB97M-V_chemical_potential_less_that_with_no_outer_waters_kJ_per_mol": 20.3}, {"hydrogen_bonds_given_to_the_outer_waters": 15, "hydrogen_bonds_taken_from_them": 7, "ωB97M-V_charge_on_them_e": 0.37, "B3LYP-D4_bonds_to_the_centre_Å": {"H₂O": [2.824, 2.869, 2.894, 2.898, 2.91, 2.918, 2.924, 2.926, 2.927]}, "ωB97M-V_chemical_potential_less_that_with_no_outer_waters_kJ_per_mol": 21.2}]}, {"species": "NH₃", "spin": "singlet", "most_positive_proton": {"on": "N", "ωB97M-V_charge_e": 0.304, "B3LYP-D4_bond_length_Å": 1.023}, "ωB97M-V_most_negative_donor's_charge_e": -0.91, "ωB97M-V_levels_eV": {"highest filled": -10.225, "lowest empty": 1.528}, "ωB97M-V_dipole_D": 2.06, "ωB97M-V_SMD_solvation_energy_kJ_per_mol": -13.8, "B3LYP-D4_zero_point_energy_kJ_per_mol": 88.7, "symmetry_number": 3, "searched": {"relaxations by the learned potential": 88, "constitutions ranked by DFT": 1, "forms that DFT began to relax": 1}, "its_clusters_with_outer_waters": [{"hydrogen_bonds_given_to_the_outer_waters": 0, "hydrogen_bonds_taken_from_them": 1, "ωB97M-V_charge_on_them_e": -0.11, "ωB97M-V_chemical_potential_less_that_with_no_outer_waters_kJ_per_mol": 13.4}, {"hydrogen_bonds_given_to_the_outer_waters": 0, "hydrogen_bonds_taken_from_them": 1, "ωB97M-V_charge_on_them_e": -0.12, "ωB97M-V_chemical_potential_less_that_with_no_outer_waters_kJ_per_mol": 7.4}, {"hydrogen_bonds_given_to_the_outer_waters": 1, "hydrogen_bonds_taken_from_them": 1, "ωB97M-V_charge_on_them_e": -0.1, "ωB97M-V_chemical_potential_less_that_with_no_outer_waters_kJ_per_mol": 12.0}]}, {"species": "[Ba(NH₃)(H₂O)₈]²⁺", "spin": "singlet", "coordination_number": 9, "shape": "capped square antiprismatic", "bonds_to_the_centre": [{"donor": "NH₃", "B3LYP-D4_lengths_Å": [2.929], "ωB97M-V_bond_orders": [0.05]}, {"donor": "H₂O", "B3LYP-D4_lengths_Å": [2.832, 2.841, 2.845, 2.855, 2.856, 2.856, 2.881, 2.888], "ωB97M-V_bond_orders": [0.04, 0.04, 0.04, 0.04, 0.04, 0.04, 0.04, 0.04]}], "ωB97M-V_charges_e": {"Ba": 1.82, "NH₃": 0.03, "H₂O, on average": 0.02}, "most_positive_proton": {"on": "O", "ωB97M-V_charge_e": 0.422, "B3LYP-D4_bond_length_Å": 0.969}, "ωB97M-V_levels_eV": {"highest filled": -10.799, "lowest empty": 0.205}, "ωB97M-V_dipole_D": 7.05, "ωB97M-V_SMD_solvation_energy_kJ_per_mol": -756.7, "B3LYP-D4_zero_point_energy_kJ_per_mol": 576.3, "symmetry_number": 4, "searched": {"relaxations by the learned potential": 132, "constitutions ranked by DFT": 6, "forms that DFT began to relax": 6}, "other_forms": [{"form": "[Ba(NH₃)(H₂O)₇]²⁺", "spin": "singlet", "shape": "dodecahedral", "donors": {"NH₃": 1, "H₂O": 7}, "free_energy_above_it_with_no_outer_waters_kJ_per_mol": {"ωB97M-V": -5.4, "PBE0-D3(BJ)": -7.7, "r²SCAN-D4": -4.0, "LC-ωPBE-D3(BJ)": -9.9}}, {"form": "[Ba(NH₃)(H₂O)₆]²⁺", "spin": "singlet", "shape": "capped trigonal prismatic", "donors": {"NH₃": 1, "H₂O": 6}, "free_energy_above_it_with_no_outer_waters_kJ_per_mol": {"ωB97M-V": 2.4, "PBE0-D3(BJ)": -2.8, "r²SCAN-D4": 4.5, "LC-ωPBE-D3(BJ)": -5.6}}], "B3LYP-D4_harmonic_wavenumbers_cm⁻¹": "65i 54i 32i 2i 31 34 46 49 55 57 59 60 66 67 71 73 77 86 87 94 116 123 140 142 146 148 152 163 164 166 167 174 178 183 190 192 193 205 208 248 250 269 280 291 300 305 306 320 329 371 415 1104 1554 1557 1570 1575 1577 1577 1578 1580 1593 1595 3454 3569 3570 3746 3754 3768 3770 3770 3770 3770 3772 3839 3842 3847 3849 3849 3849 3850 3854", "B3LYP-D4_atoms_Å": "Ba 0.000 0.000 0.000; N -1.187 -1.958 1.826; H -1.165 -2.918 1.472; H -2.170 -1.749 2.017; H -0.720 -1.982 2.736; O -2.799 0.555 0.106; O -0.298 2.870 0.122; O -0.285 1.226 2.564; O 1.770 -0.275 -2.193; O -0.938 -2.219 -1.506; O 2.490 1.245 0.638; O 1.936 -1.935 0.778; O -1.255 1.017 -2.385; H -3.265 1.045 0.801; H -2.968 1.050 -0.712; H -1.095 3.321 -0.198; H 0.434 3.456 -0.127; H 0.266 1.096 3.351; H -0.193 2.167 2.339; H 2.652 -0.676 -2.201; H 1.663 0.116 -3.073; H -0.879 -2.245 -2.473; H -1.788 -2.638 -1.300; H 3.093 1.528 -0.066; H 2.555 1.938 1.312; H 1.768 -2.885 0.685; H 2.872 -1.826 0.551; H -1.391 0.474 -3.177; H -1.026 1.895 -2.726", "forms_compared_with_outer_waters": {"about": "Each is from its own search, and as DFT left it. Their free energies are by ωB97M-V and the learned potential's vibrations, and are unsure by about 10 kJ/mol. ", "forms": [{"form": "[Ba(NH₃)(H₂O)₈]²⁺", "spin": "singlet", "shape": "capped square antiprismatic", "donors": {"NH₃": 1, "H₂O": 8}, "free_energy_kJ_per_mol": 0}, {"form": "[Ba(NH₃)(H₂O)₇]²⁺", "spin": "singlet", "shape": "dodecahedral", "donors": {"NH₃": 1, "H₂O": 7}, "free_energy_kJ_per_mol": 17}]}, "its_clusters_with_outer_waters": [{"hydrogen_bonds_given_to_the_outer_waters": 14, "hydrogen_bonds_taken_from_them": 7, "ωB97M-V_charge_on_them_e": 0.39, "B3LYP-D4_bonds_to_the_centre_Å": {"NH₃": [2.908], "H₂O": [2.847, 2.855, 2.889, 2.894, 2.907, 2.909, 2.952, 2.991]}, "ωB97M-V_chemical_potential_less_that_with_no_outer_waters_kJ_per_mol": 13.2}], "the_first_cluster's_B3LYP-D4_atoms_Å": "Ba 0.000 0.000 0.000; N -1.227 -1.701 2.015; H -1.535 -2.604 1.647; H -2.061 -1.241 2.386; H -0.623 -1.901 2.814; O -2.876 -0.183 -0.205; O -1.184 2.653 -0.140; O 0.322 1.349 2.555; O 2.088 -0.090 -2.003; O -0.213 -2.635 -1.057; O 2.134 2.004 0.611; O 2.091 -1.265 1.477; O -0.844 0.568 -2.771; H -3.273 0.033 0.676; H -3.192 0.511 -0.820; H -1.895 2.626 -0.816; H -0.488 3.252 -0.492; H 0.537 0.698 3.260; H -0.495 1.826 2.806; H 3.046 -0.245 -1.851; H 2.014 0.730 -2.540; H 0.168 -2.682 -1.960; H -1.177 -2.834 -1.127; H 2.977 1.504 0.702; H 1.708 1.993 1.493; H 2.170 -2.188 1.127; H 2.951 -0.818 1.313; H -0.873 -0.196 -3.368; H -0.142 1.160 -3.133; O 1.143 3.818 -1.113; H 1.653 3.269 -0.464; H 1.479 4.723 -1.033; O 1.230 -0.800 4.027; H 1.629 -1.060 3.159; H 1.979 -0.664 4.625; O 4.293 0.283 0.842; H 4.584 -0.140 -0.002; H 5.088 0.388 1.386; O 1.947 -3.742 0.336; H 2.602 -3.739 -0.396; H 1.103 -3.496 -0.105; O 4.693 -0.930 -1.548; H 4.451 -1.881 -1.682; H 5.395 -0.734 -2.186; O -2.099 2.691 2.421; H -2.380 3.555 2.757; H -1.819 2.835 1.481; O 1.467 -2.413 -3.240; H 1.358 -2.361 -4.201; H 1.664 -1.491 -2.929; O -2.946 -2.814 -0.952; H -3.040 -1.856 -0.720; H -3.445 -2.930 -1.774; O -3.711 0.469 2.316; H -3.215 1.317 2.424; H -4.645 0.701 2.429; O 1.283 2.208 -3.309; H 1.573 2.628 -4.131; H 1.271 2.914 -2.615; O -3.069 1.913 -2.041; H -3.661 2.298 -2.703; H -2.345 1.454 -2.533; O 3.634 -3.425 -1.895; H 2.899 -3.191 -2.515; H 4.115 -4.156 -2.312"}], "run_times": ["a search by a learned potential (OrbMol-v2, with a cheap continuum), with single points and forces by B3LYP-D4 in C-PCM water in PySCF, 2 runs (31 to 32 atoms): 397 to 432 s each on 8 vCPUs (AMD EPYC, Intel Xeon).", "relaxation of the likeliest forms by B3LYP-D4 in C-PCM water, in PySCF, 2 runs (31 to 32 atoms): 969 to 2,583 s each on 8 vCPUs (AMD EPYC).", "a search by a learned potential (OrbMol-v2, with a cheap continuum), with single points by B3LYP-D4 in C-PCM water in PySCF, 2 runs (3 to 4 atoms): 18 to 19 s each on 8 vCPUs (AMD EPYC, Intel Xeon).", "relaxation of the likeliest forms by B3LYP-D4 in C-PCM water, in PySCF, 2 runs (3 to 4 atoms): 17 to 23 s each on 4 vCPUs (AMD EPYC).", "vibrations by B3LYP-D4 in C-PCM water, in PySCF, 2 runs (3 to 4 atoms): 5 to 7 s each on 4 vCPUs (AMD EPYC).", "def2-TZVPD single points in PySCF, in four functionals in SMD water, and in ωB97M-V also in C-PCM and a vacuum, 10 runs (3 to 32 atoms): 11 to 1,593 s each on 4 vCPUs (AMD EPYC, Intel Xeon).", "vibrations by B3LYP-D4 in C-PCM water, in PySCF, 6 runs (22 to 29 atoms): 326 to 1,597 s each on 16 vCPUs (AMD EPYC).", "a search of outer waters by a learned potential (OrbMol-v2, with a cheap continuum), 9 runs (40 to 65 atoms): 514 to 1,365 s each on 32 vCPUs (AMD EPYC, Intel Xeon).", "relaxation with outer waters by B3LYP-D4 in C-PCM water, in PySCF, 9 runs (40 to 65 atoms): 252 to 1,693 s each on 16 vCPUs (AMD EPYC, Intel Xeon).", "def2-TZVPD single points in PySCF, in three functionals in SMD water, 6 runs (61 to 65 atoms): 760 to 1,557 s each on 32 vCPUs (AMD EPYC, Intel Xeon).", "vibrations with outer waters by B3LYP-D4 in C-PCM water, in PySCF, 12 runs (40 to 65 atoms): 763 to 4,805 s each on 32 vCPUs (AMD EPYC, Intel Xeon).", "def2-TZVPD single points in PySCF, in three functionals in SMD water, 3 runs (40 atoms): 663 to 699 s each on 8 vCPUs (AMD EPYC)."]}